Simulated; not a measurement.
{"formula": "Sr2CaMoO6", "space_group": "C2/m", "property": "refractive index and optical absorption", "method": {"name": "r²SCAN by independent particles, moved to HSE06's gap, without excitons, local fields, phonons or spin–orbit coupling", "program": "dft", "known_error": "In our tests on 54 crystals with direct gaps over 1.2 eV, it missed the refractive index measured below the gap by 3% on average, while Abbe numbers were about a quarter too high, and absorption near the edge was often only half the measured."}, "notes": ["The onsets share the error of HSE06's gap. In our tests on 25 oxides of early transition metals to which it gave 2 to 4 eV, HSE06 missed the measured gap, mostly an edge of absorption, by 0.4 eV on average, and was usually too wide.", "Coordinates of k are in the reciprocal axes of the conventional cell.", "The remaining notes are on the crystal's structure and ground state.", "The gap in r²SCAN is typically 20 to 30% too narrow, by our tests."], "values": {"refractive_index_at_long_wavelengths": 2.11, "electronic_permittivity": 4.44, "refractive_index_at_589_nm": 2.19, "refractive_index_at_589_nm_by_polarisation": {"along b": 2.18, "at 21° from c": 2.19, "at 55° from a": 2.21}, "birefringence_at_long_wavelengths": 0.023, "birefringence_at_589_nm": 0.027, "abbe_number": 18, "onset_of_direct_absorption_at_1_per_μm_eV": 4.0, "onset_above_band_gap_eV": 0.32, "onset_of_direct_absorption_at_10_per_μm_eV": 4.15, "direct_absorption_at_589_nm_per_μm": 0, "efficiency_of_an_ideal_solar_cell_0.5_μm_thick_by_direct_absorption_percent": 0.1}, "structure": {"cell": {"a": 9.947, "b": 5.778, "c": 5.852, "beta": 124.75}, "sites": [["Sr", "4i", 0.2472, 0, 0.734], ["Ca", "2a", 0, 0, 0], ["Mo", "2d", 0, 0.5, 0.5], ["O", "4i", 0.2755, 0, 0.1862], ["O", "8j", 0.0505, 0.2669, 0.3255]], "relaxed_in": "r²SCAN", "starting_structure": "a calculated one from the Alexandria database"}, "ground_state": {"method": "r²SCAN", "program": "dft", "energy_above_hull_meV_per_atom": 10, "magnetic_order": "none"}, "notes_on_the_results": {"notes": ["Every transition is moved up by 0.99 eV, which makes the least direct gap 3.71 eV, as in HSE06. The band gap in HSE06 is 3.68 eV, and without phonons nothing is absorbed between the two.", "The transition across r²SCAN's least direct gap, at the zone-boundary point k = (1, 0, 0), is forbidden or nearly so: its Kane energy 2|p|²/m is under 0.01 eV. The first transition at that point whose mean Kane energy is 1 eV or more lies 1.66 eV higher.", "Some polarisation reaches 1 per μm at 3.97 eV, and at 4.06 eV all of them do, a spread of 0.09 eV. The first polarisation lies along b and the last perpendicular to the ab plane, 90° apart.", "Up to 11 eV, the mean ε₂, smoothed by 0.1 eV, has peaks of 7.4 at 5.0 eV, 7.2 at 9.2 eV and 5.8 at 10.2 eV.", "The remaining notes are on the crystal's structure and ground state.", "The crystal lies 10 meV per atom above another structure of this formula, a measured one (COD 1536764) in space group P2_1/c."]}, "run_times": {"this_property": ["HSE06 single point with band energies (10 atoms, 4×4×4 k-mesh, bands at 2 k-points): 13 s on 16 vCPUs (AMD EPYC).", "r²SCAN single point with independent-particle optics (10 atoms, 5×5×5 k-mesh, 91 bands, k·p interpolation between the k-points): 61 s on 4 vCPUs (AMD EPYC).", "r²SCAN single point with independent-particle optics (10 atoms, 5×5×5 k-mesh, 1 k-point for the optics, 37 empty bands): 18 s on 4 vCPUs (AMD EPYC).", "Together these used 8.7 vCPU-minutes."]}}